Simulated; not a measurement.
{"formula": "Ca2Sb", "space_group": "I4/mmm", "property": "phonon spectrum", "method": {"name": "harmonic phonons by finite displacements in r²SCAN+rVV10", "program": "The DFT code for the forces and phonopy 4.13 for the interpolation, with our own scripts for the force constants and sums", "known_error": "In our tests on crystals that r²SCAN makes metals without moments, the entropy at 298 K was typically 2% from the measured one and at worst 13% too low (13 crystals), the highest optical frequency at Γ, without any longitudinal shift, typically 4% and at worst 14% (14), and the zone's boundary wasn't tested."}, "notes": ["The force constants are from frozen waves at 10 distinct wavevectors, on a superlattice that is at least 13 Å across.", "The band gap in r²SCAN+rVV10 is too small for Born charges, so the LO–TO splitting is left out near Γ, and the top of each band of modes may be too low. So may the highest frequency, and any gap between the bands may be too wide or not be real.", "The sums over the modes are given whether or not the crystal survives to each temperature, and leave out anharmonicity and thermal expansion.", "The k-points can move a metal's low modes far: in our tests a denser mesh raised one by half in one metal, and made a large imaginary one real in another.", "An instability that the Fermi surface causes between the calculated wavevectors could be missed, as could a weak one to a uniform strain.", "The Debye temperature is that of a Debye spectrum with the same mean frequency, and can lie far from the usual one, which rests on the sound waves.", "The dispersion's lines are in the reciprocal axes of the conventional cell, and run from Γ up to the wave that doubles the primitive cell. A point with * is interpolated, which is least sure for the lowest branches, and can make a real mode imaginary. Without the LO–TO splitting, its longitudinal modes may be too low at ζ = 0, and any interpolated point is less sure.", "Wavevectors q are in the reciprocal axes of the conventional cell.", "The values leave out spin–orbit coupling."], "caution": "Some of these results are doubtful; see the notes after them.", "structure": {"cell": {"a": 4.74, "c": 16.645}, "sites": [["Ca", "4c", 0, 0.5, 0], ["Ca", "4e", 0, 0, 0.1752], ["Sb", "4e", 0, 0, 0.3644]], "relaxed_in": "r²SCAN+rVV10", "starting_structure": "a calculated one from the Materials Project"}, "values": {"has_imaginary_modes": false, "highest_frequency_cm-1": 250, "optical_frequencies_at_gamma_cm-1": [75, 75, 112, 112, 122, 130, 131, 131, 137, 137, 163, 179, 205, 230, 230], "frequencies_at_zone_boundary_cm-1": {"q = (0, 0, 1)": [42, 42, 64, 64, 93, 96, 115, 115, 127, 127, 130, 138, 138, 156, 195, 206, 230, 230], "q = (1/2, 0, 1/2)": [73, 80, 82, 84, 101, 102, 107, 108, 114, 130, 145, 160, 183, 188, 190, 194, 203, 207], "q = (1/2, 1/2, 0)": [84, 84, 86, 88, 89, 95, 98, 100, 105, 111, 112, 135, 162, 168, 171, 179, 246, 250]}, "dispersion_cm-1": {"(ζ, 0, 0)": {"ζ = 0": [0, 0, 0, 75, 75, 112, 112, 122, 130, 131, 131, 137, 137, 163, 179, 205, 230, 230], "ζ = 1/4*": [48, 48, 71, 78, 84, 112, 115, 116, 122, 124, 145, 149, 153, 165, 182, 206, 219, 223], "ζ = 1/2": [73, 80, 81, 87, 96, 106, 107, 108, 114, 130, 142, 163, 183, 183, 193, 194, 204, 207], "ζ = 3/4*": [60, 65, 71, 73, 99, 100, 109, 114, 121, 132, 134, 149, 152, 177, 195, 200, 218, 219], "ζ = 1": [42, 42, 64, 64, 93, 96, 115, 115, 127, 127, 130, 138, 138, 156, 195, 206, 230, 230]}, "(ζ, ζ, 0)": {"ζ = 0": [0, 0, 0, 75, 75, 112, 112, 122, 130, 131, 131, 137, 137, 163, 179, 205, 230, 230], "ζ = 1/8*": [32, 34, 54, 79, 80, 112, 118, 120, 121, 126, 133, 143, 153, 163, 181, 205, 215, 235], "ζ = 1/4": [57, 62, 86, 86, 87, 110, 112, 114, 114, 122, 129, 155, 162, 171, 177, 200, 204, 244], "ζ = 3/8*": [74, 80, 89, 91, 97, 98, 104, 106, 108, 112, 129, 133, 161, 164, 172, 188, 235, 248], "ζ = 1/2": [84, 84, 86, 88, 89, 95, 98, 100, 105, 111, 112, 135, 162, 168, 171, 179, 246, 250]}, "(0, 0, ζ)": {"ζ = 0": [0, 0, 0, 75, 75, 112, 112, 122, 130, 131, 131, 137, 137, 163, 179, 205, 230, 230], "ζ = 1/4*": [14, 14, 27, 74, 74, 113, 113, 121, 130, 130, 130, 137, 137, 165, 180, 206, 230, 230], "ζ = 1/2": [27, 27, 52, 71, 71, 113, 113, 118, 129, 129, 130, 137, 137, 163, 186, 207, 230, 230], "ζ = 3/4*": [37, 37, 67, 67, 75, 109, 114, 114, 128, 128, 130, 138, 138, 158, 193, 207, 230, 230], "ζ = 1": [42, 42, 64, 64, 93, 96, 115, 115, 127, 127, 130, 138, 138, 156, 195, 206, 230, 230]}}, "density_of_states": {"bin_width_cm-1": 20, "percent_of_modes": [0, 1, 3, 10, 16, 20, 12, 8, 10, 8, 6, 5, 2]}, "mean_frequency_cm-1": 133, "mean_frequency_by_element_cm-1": {"Ca": 152, "Sb": 94}, "debye_temperature_of_the_mean_frequency_K": 255, "widest_gap_cm-1": 0, "zero_point_energy_meV_per_atom": 24.7, "vibrational_free_energy_meV_per_atom": {"50 K": 24, "100 K": 19, "200 K": -4, "298 K": -39, "600 K": -188, "1000 K": -447}, "vibrational_entropy_J_per_K_mol_atoms": {"50 K": 4.6, "100 K": 14.4, "200 K": 29.0, "298 K": 38.4, "600 K": 55.5, "1000 K": 68.2}, "isochoric_heat_capacity_J_per_K_mol_atoms": {"50 K": 9.7, "100 K": 18.4, "200 K": 22.9, "298 K": 24.0, "600 K": 24.7, "1000 K": 24.9}, "isochoric_specific_heat_at_298_K_J_per_g_K": 0.357, "mean_on_site_force_constant_N_per_m": {"Ca": 60, "Sb": 70}, "rms_displacement_along_one_axis_at_298_K_Å": {"Ca": 0.11, "Sb": 0.096}, "rms_displacement_along_one_axis_at_0_K_Å": {"Ca": 0.056, "Sb": 0.04}, "rms_displacement_by_axis_at_298_K_Å": {"Ca": {"c": 0.104, "perpendicular to c": 0.113}, "Sb": {"c": 0.086, "perpendicular to c": 0.101}}}, "ground_state": {"method": "r²SCAN+rVV10", "program": "dft", "energy_above_hull_meV_per_atom": 0, "magnetic_order": "none"}, "notes_on_the_results": {"notes": ["With so small a gap the electrons are smeared by 0.15 eV, as a metal's are, which can put some of them across it.", "The zone's boundary is listed only where a wave doubles the cell. The softest mode there has 69% of its kinetic energy on Sb and 31% on Ca, and moves the atoms mostly perpendicular to c.", "The spectrum has no gap wider than 6 cm⁻¹.", "It's calculated as a metal, without LO–TO splitting, so if the real crystal has a gap, the top of each band of modes may be too low.", "The remaining notes are on the crystal's structure and ground state.", "In r²SCAN+rVV10, a gap as narrow as this crystal's is often half the real one, or less."]}, "run_times": {"this_property": ["r²SCAN+rVV10 single point (6 atoms, 512 k-points): 17 s on 4 vCPUs (AMD EPYC).", "r²SCAN+rVV10 single point, 9 runs: from 17 s (6 atoms, 512 k-points) to 40 s (12 atoms, 256 k-points) on 16 vCPUs (AMD EPYC), summing to 4.1 min.", "r²SCAN+rVV10 single point, 30 runs: from 27 s (12 atoms, 256 k-points) to 96 s (24 atoms, 128 k-points) on 16 vCPUs (AMD EPYC), summing to 31 min.", "phonopy, phonon spectrum and thermal properties from given force constants (6 atoms): 2 s on 4 vCPUs (AMD EPYC).", "phonopy, phonon density of states from given force constants (6 atoms): 2 s on 4 vCPUs (AMD EPYC).", "phonopy, phonon dispersion from given force constants (6 atoms): 1 s on 4 vCPUs (AMD EPYC).", "Together these used 9.5 vCPU-hours."]}}